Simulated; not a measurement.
{"formula": "VMnAl", "space_group": "I4mm", "property": "magnetocrystalline anisotropy and orbital moments", "method": {"name": "r²SCAN with spin–orbit coupling, in the projected form, by second variation, summed by tetrahedra", "program": "dft", "known_error": "On 20 ferromagnetic metals in our tests, given their measured structures and orders, it had the measured easy direction for 16 and the anisotropy constant within a factor of two for 10, but another order can reverse its sign. r²SCAN has no unique form for spins that can tilt. On 60 random magnets with small cells, in the DFT code but with smearing, older PAW data and coarser k-meshes, the spin–orbit part in its multicollinear form, which we trust less, differed from the projected form's by a median of 21%, and had the other sign for 6. In the projected form, second variation came within 10% of self-consistent runs for 56 of the 58 of those that had both."}, "notes": ["In the calculated order, spins are opposed in all of the Mn–V pairs at 2.54 Å and in none of the Mn–Mn pairs at 3.09 Å. The real crystal's pattern can be another.", "The anisotropy is for 0 K, and includes the dipolar energy. We haven't tested the orbital moments against measurements.", "The remaining notes are on the crystal's structure and ground state.", "r²SCAN can give a metal moments that are too large, or that the real one lacks, and can choose the wrong order.", "r²SCAN's large moments on V made several metals' volumes over 5% too large in our tests."], "caution": "The crystal's structure or ground state is in some doubt; see the notes after the results.", "values": {"anisotropy_constant_MJ_per_m3": -0.21, "anisotropy_energy_meV_per_magnetic_atom": -0.027, "easy_plane_at_right_angles_to": "c", "direction_is_clear_of_the_k_point_error": true, "orbital_moments_μB": {"spins along c": {"V": -0.019, "Mn": 0.012}, "spins along a": {"V": -0.019, "Mn": 0.011}}}, "structure": {"cell": {"a": 3.086, "c": 8.77}, "sites": [["V", "2a", 0, 0, 0], ["Mn", "2a", 0, 0, 0.3529], ["Al", "2a", 0, 0, 0.6787]], "relaxed_in": "r²SCAN", "starting_structure": "a calculated one from the Open Quantum Materials Database"}, "ground_state": {"method": "r²SCAN", "program": "dft", "energy_above_hull_meV_per_atom": null, "magnetic_order": "antiferromagnetic"}, "notes_on_the_results": {"notes": ["Spin–orbit coupling is added to the collinear state by second variation. In r²SCAN the spin moments within atomic spheres are V ±1.85, Mn ±2.92, Al ±0.08 μB. The magnetic atoms are taken to be those of V and Mn.", "The spins lie in the plane at right angles to c. Along c they cost 0.0274 meV per magnetic atom more, so K = −0.210 MJ/m³, to within about 0.004 from the k-points and how they are summed.", "In meV per magnetic atom, the energy along a less that along c is made of −0.0051 from spin–orbit coupling in second variation with smearing, −0.0011 from removing the smearing and −0.0212 from the dipolar fields between the atoms (without a sample's shape). Half the change in each element's spin–orbit energy is V −0.0072, Mn +0.0027, Al −0.0003. That splits what two elements cause together equally between them, and would add up to the first part if second order were exact.", "Orbital moments are means over a site's atoms, projected on orthogonalised (Löwdin) atomic orbitals, in second variation, and positive where parallel to the atom's spin.", "The dipolar part is summed over the spin density of the run without spin–orbit coupling. It leaves out each atom's field on itself, taking an atom to be all the points that lie nearest to it. With touching spheres as the atoms, it would be −0.0200 meV per magnetic atom, in place of −0.0212.", "In its projected form, r²SCAN sees the spin density only along the direction that is being tested, so a tilt of the spins away from that direction has no exchange field.", "The finest k-mesh has 3,456 points. The directions' energies are summed on it by tetrahedra, which have no smearing but converge more slowly with the k-mesh. The density, the spin and orbital moments and the elements' shares have a Gaussian smearing of 0.1 eV. The PAW data and the cutoff, of 528 eV, are the defaults of the DFT code.", "The remaining notes are on the crystal's structure and ground state.", "Against the structure on which the magnetic orders were first compared, the lowest one's relaxation strains the crystal by up to 3.5%.", "The energy above the hull isn't given."]}, "run_times": {"this_property": ["r²SCAN single point (6 atoms, 432 k-points, spin-polarised): 8 s on 4 vCPUs (Intel Xeon).", "NumPy and SciPy, dipolar sum over the spin density: 2 s on 4 vCPUs (Intel Xeon).", "r²SCAN single point with force-theorem magnetic anisotropy, continued from the converged state (6 atoms, 432 k-points, 3,456-point k-mesh for the non-self-consistent bands, spin-polarised): 1.7 min on 4 vCPUs (Intel Xeon).", "Together these used 7.3 vCPU-minutes."]}}